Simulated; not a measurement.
{"formula": "La2MoO5", "space_group": "I4/m", "property": "band gap and magnetic moments under pressure", "method": {"name": "r²SCAN+U (U = 2.7 eV on Mo), from cells of slightly less and more volume with the shape and atoms relaxed, at 0 K", "program": "dft", "known_error": "In our tests of r²SCAN on nine mostly stiff crystals without moments, the gap's dE/d ln V was on average 1.0 eV from the measured one and its dE/dP 7 meV per GPa, though a soft crystal's error per GPa can be many times that, and those tests say nothing of a magnet's slopes."}, "notes": ["The remaining notes are on the crystal's structure and ground state.", "The gap in r²SCAN+U may be too narrow, but a U on Mo or W can also open a gap in a crystal that is really a metal.", "r²SCAN+U can choose the wrong magnetic order, or give one to a crystal that really has none.", "A U can give moments to a compound with one d electron that really has none, as it does the metal SrVO₃, and VO₂, whose ions really pair."], "caution": "The crystal's structure or ground state is in some doubt; see the notes after the results.", "values": {"gap_slope_with_pressure_meV_per_GPa": -8.3, "gap_slope_with_log_volume_eV": 1.13, "least_direct_gap_slope_with_log_volume_eV": 1.2, "log_moment_slope_with_log_volume": 0.1, "hydrostatic_bulk_modulus_GPa": 136}, "structure": {"cell": {"a": 8.944, "c": 6.094}, "sites": [["La", "8h", 0.109, 0.321, 0], ["Mo", "4e", 0, 0, 0.2985], ["O", "4d", 0, 0.5, 0.25], ["O", "16i", 0.0936, 0.8122, 0.2342]], "relaxed_in": "r²SCAN+U (U = 2.7 eV on Mo)", "starting_structure": "a calculated one from the Open Quantum Materials Database"}, "ground_state": {"method": "r²SCAN+U", "program": "dft", "energy_above_hull_meV_per_atom": 97, "band_gap_eV": 1.4, "magnetic_order": "antiferromagnetic"}, "notes_on_the_results": {"notes": ["With 2% less and more volume (steps of 0.02 in ln V), and the shape and atoms relaxed, in the same magnetic order, the pressure changes by +2.84 and −2.59 GPa, which is a bulk modulus of 136 GPa. Each 1% of volume changes a by 0.31% and c by 0.38%.", "The r²SCAN+U gap changes by −25 meV when squeezed and by +21 meV when stretched, so dE/d ln V is 1.13 eV and dE/dP is −8.3 meV per GPa.", "The least direct gap changes by −25 meV when squeezed and by +23 meV when stretched, so its dE/d ln V is 1.20 eV and its dE/dP is −8.8 meV per GPa.", "The integral of the spin density's size, which is 0.13 μB per atom, changes by −0.20% when squeezed and by +0.18% when stretched, so d ln m/d ln V is 0.10.", "The remaining notes are on the crystal's structure and ground state.", "A U works against bonds between atoms of Mo or W, and favours moments in their place: in our tests with r²SCAN, it removed the pairs of MoO₂'s measured structure, and took the real La₂Mo₂O₇ from 9 to 67 meV per atom above the hull. This crystal has such bonds, so its energy above the hull is probably too high. Here such atoms have moments and lie near enough to bond, so those moments, the structure and any gap may be false."]}, "run_times": {"this_property": ["r²SCAN+U relaxation in a fixed cell, 9 runs (32 atoms, 90 k-points, spin-polarised): from 90 s (3 steps) to 2.5 min (4 steps) on 16 vCPUs (AMD EPYC), summing to 16 min.", "r²SCAN+U single point with band energies, 3 runs (32 atoms, 90 k-points, spin-polarised): from 74 s (bands at 69 k-points) to 77 s (bands at 79 k-points) on 16 vCPUs (AMD EPYC), summing to 3.8 min.", "Together these used 5.3 vCPU-hours."]}}